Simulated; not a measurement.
{"subject": "A step of wet etching: the Si–O bond of Si(OH)F₂–OSiH₃, attacked in water by F⁻, with 2 further water molecules", "context": "The cluster is a free molecule that stands for one site of SiO₂, with no lattice to hold it. The etchant is met in ammonium fluoride and buffered HF. Clusters and etchants are crossed systematically, so this needn't be a workable etch, and one step's rate isn't a film's etch rate.", "cluster_smiles": "O[Si:1](F)(F)[O:2][SiH3]", "etchant_smiles": "[F-:3]", "numbered_atoms": "1 is the centre, 2 leaves it, and 3 or an atom like it attacks. Protons on N, O, S and halogens are free to move, so the names are of the starting forms.", "total_charge": -1, "method": {"search": "A learned potential (OrbMol-v2), with a correction for the solvent that we fitted to DFT, searched at random for the complexes, intermediates and saddles, with protons passing directly or by way of the other molecules. It kept only paths on which the named etchant breaks the named bond, though a water may bind the centre too, and which leave the cluster's other bonds whole. So an attack by another of the molecules, on another bond or on a capping group may be faster. Most of that search ran on a quicker network that we taught to copy the potential, which then refined the lowest. All structures are closed shells, so no path by way of radicals, or of the solid's own electrons and holes, was searched.", "structures_and_vibrations": "B3LYP-D4 in PySCF, in a C-PCM continuum of water with SMD's radii (but at least 2 Å for metals), then converged the lowest candidates, followed each saddle downhill to both its ends by relaxations in short steps, and gave the vibrations, by differences of its forces. Its basis is def2-SVP on H to F, and def2-TZVP on heavier atoms without the main groups' f functions, with diffuse functions on N, chalcogens and halogens. Every structure, vibration and energy here is from DFT or beyond. ", "energies": "Final energies are single points by PySCF, in the def2-TZVPD basis with density fitting, in SMD's continuum of water at 25 °C, with SMD18's radii for Br and I and at least 2 Å for each metal. Elements past Kr have def2's scalar-relativistic core potentials, and there is no other relativity, no spin–orbit coupling and no counterpoise correction. The second continuum is C-PCM, with 1.2 times the van der Waals radii (1.32 Å for H, and at least 2.4 Å for metals) and no surface tensions. The values in a vacuum are on the same structures. There most ions with two or more negative charges don't bind their last electrons, which only the basis holds in. CCSD(T) is a composite estimate of its basis limit in a vacuum, with ωB97M-V's solvation energy added: Hartree–Fock in quadruple zeta, MP2's correlation extrapolated from triple and quadruple zeta (both by PySCF), and Psi4's DLPNO-CCSD(T) less its local MP2 in triple zeta, with its normal cut-offs, but for a tight one on pairs and looser ones on triples. The bases are jun-cc-pV(n+d)Z for H, B to F and Al to Cl, cc-pwCVnZ for the d block, and aug-cc-pwCVnZ less its highest diffuse shell for the heavier p block, with core potentials from Cu on. The d block's outer cores and the heavier p block's d shells are correlated, and other cores are frozen. On 14 small reactions of ours, the local approximation was 0.014 eV (0.6% of their mean size) from canonical CCSD(T) on average, and at most 0.04 eV (3%), and bound every complex a little too weakly.", "charges_and_bond_orders": "Charges, Wiberg's bond orders (both in intrinsic atomic orbitals) and frontier levels are ωB97M-V's in SMD. Atoms are numbered by their lines in that point's own structure, and angles are in degrees.", "free_energies": "A free energy adds to each method's energy the zero-point and thermal terms of a rigid rotor and harmonic oscillator, with Grimme's free-rotor entropy for soft modes, at 1 mol/L. Each state is the lowest arrangement that was found for it, with no symmetry number or entropy of conformers, so values are for one bond. Changes of conformer and of hydrogen bonds, the moves of protons away from an intermediate's centre or within the reactants' and products' complexes, and a metal's uptake of water are all taken to be fast.", "barriers_and_rates": "The barrier is the largest rise in free energy along the path, from the separate reactants, their complex, or any intermediate that is reached before that rise's top. B3LYP-D4, with estimated thermal terms, judges which minima off the path are so reached. But where such a minimum seemed deep enough to raise the barrier, and its way in lay within about 30 kJ/mol of that top, ωB97M-V at 25 °C settles it for all methods. Every method's barrier is along the path that is lowest by ωB97M-V, which needn't be its own lowest. Rates are Eyring's, with no tunnelling or recrossing. The continuum is that of pure water at 25 °C at every temperature, which is a rough stand-in for a hot or concentrated bath, and its own entropy is counted in the energy. Bringing molecules together costs a gas's entropy here, so a barrier from the separate reactants probably grows too fast with temperature, by roughly 15 kJ/mol in 100 K, and these rates give no reliable activation energy."}, "known_errors": "These calculations missed their check against measurements, in every method. On 31 measured rates of molecules in water, ωB97M-V's barriers are 13 kJ/mol (17%) off on average, which is over a hundredfold in rate. It orders 49 of 53 clearly different pairs of molecules' rates rightly, but its differences are about as far off as the measured ones are large. Against 19 etch rates of Si, Ge and their compounds, each taken as one site's barrier, it's 27 kJ/mol (30%) off, and orders only 16 of 21 clear pairs rightly, so it doesn't predict selectivities. Its 22 activation energies are 30 kJ/mol (51%) too low on average. No molecule tested an oxidation, fluoride's attack on Si, or any bond of Si or Ge but Si–O, and nothing tested HfO₂, ZrO₂, a low-k film or any III–V compound but AlN. For Si–O bonds, ωB97M-V's barriers are 13 kJ/mol (19%) too high on average for four methylsiloxanes with H₃O⁺ and OH⁻, but 30 (30%) too low against six etch rates of silica. In our own tests, three new searches in place of the one, with an earlier and less thorough way of following them up, moved 102 barriers by 4 kJ/mol (6%) on average, 13 of them by over 10, and by at most 26. Converging and vibrating the structures again in a triple-zeta basis on every atom moved 21 smaller cases' barriers by 1.2 kJ/mol (1.4%) on average, and by at most 4. The forces leave out the grid's response. Adding it, on a finer grid, moved 34 structures' free energies by 0.3 kJ/mol on average (0.4% of a typical barrier), and by at most 3.", "separate_reactants": {"about": "The zero of every level is the cluster alone at 1 mol/L, and the etchant together with its waters at 1 mol/L, each in the continuum.", "cluster": {"centre": "Si2", "centre's_charge": 2.09, "centre's_neighbours": [{"atoms": "Si2–O5", "group": "O(Si), which leaves", "length_ang": 1.585, "bond_order": 0.78, "charge": -1.02, "hydrogen_bonds_accepted": 0}, {"atoms": "Si2–O1", "group": "OH", "length_ang": 1.609, "bond_order": 0.79, "charge": -0.91, "hydrogen_bonds_accepted": 0, "angle_from_the_leaving_atom": 111}, {"atoms": "Si2–F3", "group": "F", "length_ang": 1.598, "bond_order": 0.64, "charge": -0.58, "hydrogen_bonds_accepted": 0, "angle_from_the_leaving_atom": 110}, {"atoms": "Si2–F4", "group": "F", "length_ang": 1.598, "bond_order": 0.64, "charge": -0.58, "hydrogen_bonds_accepted": 0, "angle_from_the_leaving_atom": 110}], "highest_filled_eV": -11.554, "lowest_empty_eV": 0.622, "imaginary_modes_counted_as_real_per_cm": ["61i"]}, "etchant_with_its_waters": {"molecules": "F⁻ + 2 H₂O", "highest_filled_eV": -10.877, "imaginary_modes_counted_as_real_per_cm": ["32i"]}}, "mechanism": "associative: the centre takes a new group, and the bond breaks afterwards", "lowest_path_found": [{"point": "the reactants' complex", "molecules": "Si₂H₄O₂F₂ + F⁻ + 2 H₂O", "free_energy_at_25_C_kJ_per_mol": {"ωB97M-V": -7.1, "PBE0-D3(BJ)": -10.4, "r²SCAN-D4": -13.2, "LC-ωPBE-D3(BJ)": -5.5, "CCSD(T)": -6.0, "ωB97M-V in C-PCM": -4.8}, "energy_without_thermal_terms_by_ωB97M-V_kJ_per_mol": -58.8, "centre": "Si2", "centre's_charge": 2.05, "centre's_neighbours": [{"atoms": "Si2–O5", "group": "O(Si), which leaves", "length_ang": 1.602, "bond_order": 0.75, "charge": -1.02, "hydrogen_bonds_accepted": 0}, {"atoms": "Si2–O1", "group": "OH", "length_ang": 1.589, "bond_order": 0.87, "charge": -0.96, "hydrogen_bonds_accepted": 0, "angle_from_the_leaving_atom": 117}, {"atoms": "Si2–F3", "group": "F", "length_ang": 1.603, "bond_order": 0.63, "charge": -0.58, "hydrogen_bonds_accepted": 0, "angle_from_the_leaving_atom": 109}, {"atoms": "Si2–F4", "group": "F", "length_ang": 1.605, "bond_order": 0.62, "charge": -0.58, "hydrogen_bonds_accepted": 0, "angle_from_the_leaving_atom": 107}]}, {"point": "saddle 1", "what": "Between the two ends of its descents, Si2–F7 forms.", "unstable_mode_per_cm": "83i", "that_mode_mostly_changes": ["Si2–F7"], "free_energy_at_25_C_kJ_per_mol": {"ωB97M-V": 1.3, "PBE0-D3(BJ)": 7.8, "r²SCAN-D4": -1.0, "LC-ωPBE-D3(BJ)": 9.2, "CCSD(T)": 5.0, "ωB97M-V in C-PCM": 4.3}, "energy_without_thermal_terms_by_ωB97M-V_kJ_per_mol": -54.1, "centre": "Si2", "centre's_charge": 2.04, "centre's_neighbours": [{"atoms": "Si2–O5", "group": "O(Si), which leaves", "length_ang": 1.606, "bond_order": 0.76, "charge": -1.02, "hydrogen_bonds_accepted": 0}, {"atoms": "Si2–O1", "group": "OH", "length_ang": 1.621, "bond_order": 0.78, "charge": -0.92, "hydrogen_bonds_accepted": 0, "angle_from_the_leaving_atom": 120}, {"atoms": "Si2–F3", "group": "F", "length_ang": 1.612, "bond_order": 0.61, "charge": -0.6, "hydrogen_bonds_accepted": 0, "angle_from_the_leaving_atom": 104}, {"atoms": "Si2–F4", "group": "F", "length_ang": 1.602, "bond_order": 0.63, "charge": -0.58, "hydrogen_bonds_accepted": 0, "angle_from_the_leaving_atom": 112}, {"atoms": "Si2–F7", "group": "F", "length_ang": 2.512, "bond_order": 0.11, "charge": -0.68, "hydrogen_bonds_accepted": 2, "angle_from_the_leaving_atom": 80}], "other_imaginary_modes_counted_as_real_per_cm": ["11i"]}, {"point": "intermediate 1", "what": "an adduct", "molecules": "Si₂H₄O₂F₃⁻ + 2 H₂O", "free_energy_at_25_C_kJ_per_mol": {"ωB97M-V": -30.4, "PBE0-D3(BJ)": -23.2, "r²SCAN-D4": -31.5, "LC-ωPBE-D3(BJ)": -22.1, "CCSD(T)": -28.8, "ωB97M-V in C-PCM": -32.8}, "energy_without_thermal_terms_by_ωB97M-V_kJ_per_mol": -98.2, "centre": "Si2", "centre's_charge": 2.0, "centre's_neighbours": [{"atoms": "Si2–O5", "group": "O(Si), which leaves", "length_ang": 1.67, "bond_order": 0.66, "charge": -1.02, "hydrogen_bonds_accepted": 1}, {"atoms": "Si2–O1", "group": "OH", "length_ang": 1.676, "bond_order": 0.69, "charge": -0.89, "hydrogen_bonds_accepted": 1, "angle_from_the_leaving_atom": 121}, {"atoms": "Si2–F3", "group": "F", "length_ang": 1.722, "bond_order": 0.49, "charge": -0.65, "hydrogen_bonds_accepted": 0, "angle_from_the_leaving_atom": 91}, {"atoms": "Si2–F4", "group": "F", "length_ang": 1.643, "bond_order": 0.59, "charge": -0.6, "hydrogen_bonds_accepted": 0, "angle_from_the_leaving_atom": 118}, {"atoms": "Si2–F7", "group": "F", "length_ang": 1.688, "bond_order": 0.51, "charge": -0.65, "hydrogen_bonds_accepted": 0, "angle_from_the_leaving_atom": 91}]}, {"point": "saddle 2", "what": "Between the two ends of its descents, Si2–O8 forms.", "unstable_mode_per_cm": "52i", "that_mode_mostly_changes": ["Si2–O8"], "free_energy_at_25_C_kJ_per_mol": {"ωB97M-V": -0.4, "PBE0-D3(BJ)": 12.4, "r²SCAN-D4": -1.1, "LC-ωPBE-D3(BJ)": 11.6, "CCSD(T)": 6.5, "ωB97M-V in C-PCM": -3.6}, "energy_without_thermal_terms_by_ωB97M-V_kJ_per_mol": -70.2, "note": "By ωB97M-V, with the thermal terms, it lies under a neighbouring minimum, and so is no barrier from that side.", "centre": "Si2", "centre's_charge": 1.96, "centre's_neighbours": [{"atoms": "Si2–O5", "group": "O(Si), which leaves", "length_ang": 1.679, "bond_order": 0.63, "charge": -1.03, "hydrogen_bonds_accepted": 0}, {"atoms": "Si2–O1", "group": "OH", "length_ang": 1.724, "bond_order": 0.61, "charge": -0.89, "hydrogen_bonds_accepted": 1, "angle_from_the_leaving_atom": 103}, {"atoms": "Si2–F3", "group": "F", "length_ang": 1.692, "bond_order": 0.52, "charge": -0.64, "hydrogen_bonds_accepted": 0, "angle_from_the_leaving_atom": 99}, {"atoms": "Si2–F4", "group": "F", "length_ang": 1.683, "bond_order": 0.52, "charge": -0.64, "hydrogen_bonds_accepted": 0, "angle_from_the_leaving_atom": 99}, {"atoms": "Si2–F7", "group": "F", "length_ang": 1.676, "bond_order": 0.55, "charge": -0.63, "hydrogen_bonds_accepted": 0, "angle_from_the_leaving_atom": 98}, {"atoms": "Si2–O8", "group": "OH₂", "length_ang": 2.518, "bond_order": 0.14, "charge": -0.76, "hydrogen_bonds_accepted": 0, "angle_from_the_leaving_atom": 176}]}, {"point": "intermediate 2", "what": "an adduct", "molecules": "Si₂H₆O₃F₃⁻ + H₂O", "free_energy_at_25_C_kJ_per_mol": {"ωB97M-V": -0.3, "PBE0-D3(BJ)": 13.3, "r²SCAN-D4": -1.6, "LC-ωPBE-D3(BJ)": 11.1, "CCSD(T)": 8.5, "ωB97M-V in C-PCM": -2.6}, "energy_without_thermal_terms_by_ωB97M-V_kJ_per_mol": -74.4, "centre": "Si2", "centre's_charge": 1.94, "centre's_neighbours": [{"atoms": "Si2–O5", "group": "O(Si), which leaves", "length_ang": 1.706, "bond_order": 0.6, "charge": -1.04, "hydrogen_bonds_accepted": 0}, {"atoms": "Si2–O1", "group": "OH", "length_ang": 1.74, "bond_order": 0.58, "charge": -0.91, "hydrogen_bonds_accepted": 1, "angle_from_the_leaving_atom": 99}, {"atoms": "Si2–F3", "group": "F", "length_ang": 1.694, "bond_order": 0.51, "charge": -0.65, "hydrogen_bonds_accepted": 0, "angle_from_the_leaving_atom": 94}, {"atoms": "Si2–F4", "group": "F", "length_ang": 1.698, "bond_order": 0.5, "charge": -0.64, "hydrogen_bonds_accepted": 0, "angle_from_the_leaving_atom": 96}, {"atoms": "Si2–F7", "group": "F", "length_ang": 1.696, "bond_order": 0.52, "charge": -0.64, "hydrogen_bonds_accepted": 0, "angle_from_the_leaving_atom": 96}, {"atoms": "Si2–O8", "group": "OH₂", "length_ang": 2.123, "bond_order": 0.28, "charge": -0.7, "hydrogen_bonds_accepted": 0, "angle_from_the_leaving_atom": 176}]}, {"point": "saddle 3", "what": "Between the two ends of its descents, Si2–O5 breaks, H15 moves from O8 to O9 and H16 moves from O9 to O5.", "unstable_mode_per_cm": "781i", "that_mode_mostly_changes": ["O5–H16", "O9–H16", "O8–H15"], "free_energy_at_25_C_kJ_per_mol": {"ωB97M-V": 43.7, "PBE0-D3(BJ)": 48.8, "r²SCAN-D4": 30.1, "LC-ωPBE-D3(BJ)": 47.8, "CCSD(T)": 58.1, "ωB97M-V in C-PCM": 45.5}, "energy_without_thermal_terms_by_ωB97M-V_kJ_per_mol": -22.5, "centre": "Si2", "centre's_charge": 1.92, "centre's_neighbours": [{"atoms": "Si2–O5", "group": "O(Si), which leaves", "length_ang": 1.875, "bond_order": 0.43, "charge": -0.93, "hydrogen_bonds_accepted": 1}, {"atoms": "Si2–O1", "group": "OH", "length_ang": 1.734, "bond_order": 0.61, "charge": -0.96, "hydrogen_bonds_accepted": 0, "angle_from_the_leaving_atom": 178}, {"atoms": "Si2–F3", "group": "F", "length_ang": 1.707, "bond_order": 0.49, "charge": -0.66, "hydrogen_bonds_accepted": 0, "angle_from_the_leaving_atom": 88}, {"atoms": "Si2–F4", "group": "F", "length_ang": 1.703, "bond_order": 0.49, "charge": -0.66, "hydrogen_bonds_accepted": 0, "angle_from_the_leaving_atom": 89}, {"atoms": "Si2–F7", "group": "F", "length_ang": 1.72, "bond_order": 0.48, "charge": -0.64, "hydrogen_bonds_accepted": 0, "angle_from_the_leaving_atom": 85}, {"atoms": "Si2–O8", "group": "OH", "length_ang": 1.817, "bond_order": 0.49, "charge": -0.85, "hydrogen_bonds_accepted": 1, "angle_from_the_leaving_atom": 88}], "other_changing_bonds": [{"atoms": "O5–H16", "length_ang": 1.276, "bond_order": 0.35}, {"atoms": "O8–H15", "length_ang": 1.374, "bond_order": 0.29}, {"atoms": "O9–H15", "length_ang": 1.093, "bond_order": 0.55}, {"atoms": "O9–H16", "length_ang": 1.149, "bond_order": 0.48}]}, {"point": "the products' complex", "molecules": "SiH₂O₂F₃⁻ + SiH₄O + H₂O", "free_energy_at_25_C_kJ_per_mol": {"ωB97M-V": -26.6, "PBE0-D3(BJ)": -20.6, "r²SCAN-D4": -27.9, "LC-ωPBE-D3(BJ)": -19.0, "CCSD(T)": -24.8, "ωB97M-V in C-PCM": -27.1}, "energy_without_thermal_terms_by_ωB97M-V_kJ_per_mol": -89.8, "centre": "Si2", "centre's_charge": 2.01, "centre's_neighbours": [{"atoms": "Si2–O5", "group": "OH(Si), which leaves", "length_ang": 3.839, "bond_order": 0, "charge": -0.94, "hydrogen_bonds_accepted": 0}, {"atoms": "Si2–O1", "group": "OH", "length_ang": 1.672, "bond_order": 0.69, "charge": -0.89, "hydrogen_bonds_accepted": 1}, {"atoms": "Si2–F3", "group": "F", "length_ang": 1.714, "bond_order": 0.5, "charge": -0.66, "hydrogen_bonds_accepted": 0}, {"atoms": "Si2–F4", "group": "F", "length_ang": 1.69, "bond_order": 0.5, "charge": -0.64, "hydrogen_bonds_accepted": 0}, {"atoms": "Si2–F7", "group": "F", "length_ang": 1.642, "bond_order": 0.59, "charge": -0.61, "hydrogen_bonds_accepted": 0}, {"atoms": "Si2–O8", "group": "OH", "length_ang": 1.677, "bond_order": 0.68, "charge": -0.88, "hydrogen_bonds_accepted": 1}], "imaginary_modes_counted_as_real_per_cm": ["18i"]}], "barrier": {"at_25_C_kJ_per_mol": {"ωB97M-V": 74.1, "PBE0-D3(BJ)": 72.0, "r²SCAN-D4": 61.6, "LC-ωPBE-D3(BJ)": 70.0, "CCSD(T)": 86.9, "ωB97M-V in C-PCM": 78.3}, "range_over_the_methods_kJ_per_mol": 25.3, "that_range_as_percent_of_ωB97M-V's_barrier": 34, "by_ωB97M-V_it_runs": "from intermediate 1 to saddle 3", "its_parts_by_ωB97M-V_kJ_per_mol": {"energy_in_a_vacuum": 121.3, "the_continuum": -45.6, "zero_point_energy": -11.1, "thermal_enthalpy": -6.5, "minus_T_times_entropy": 16.0}, "the_same_rise_by_the_structures'_B3LYP-D4_kJ_per_mol": 74.9}, "rates": [{"celsius": 25, "barrier_by_ωB97M-V_kJ_per_mol": 74.1, "log10_of_the_rate_per_second_with_1_mol_per_L_of_etchant": {"ωB97M-V": -0.2, "PBE0-D3(BJ)": 0.2, "r²SCAN-D4": 2.0, "LC-ωPBE-D3(BJ)": 0.5, "CCSD(T)": -2.4, "ωB97M-V in C-PCM": -0.9}, "log10_of_the_dilute_rate_constant_from_the_separate_reactants_by_ωB97M-V_L_per_mol_s": 5.1}, {"celsius": 80, "barrier_by_ωB97M-V_kJ_per_mol": 76.6, "log10_of_the_rate_per_second_with_1_mol_per_L_of_etchant": {"ωB97M-V": 1.5, "PBE0-D3(BJ)": 1.9, "r²SCAN-D4": 3.4, "LC-ωPBE-D3(BJ)": 2.2, "CCSD(T)": -0.3, "ωB97M-V in C-PCM": 0.9}}], "another_path": {"mechanism": "associative: the centre takes a new group, and the bond breaks afterwards", "points": ["the reactants' complex", "saddle 1", "intermediate 1", "saddle 2", "intermediate 2", {"point": "saddle 4", "what": "Between the two ends of its descents, H15 moves from O8 to O9 and H16 moves from O9 to O5.", "unstable_mode_per_cm": "762i", "that_mode_mostly_changes": ["O5–H16", "O9–H16", "O8–H15"], "free_energy_at_25_C_kJ_per_mol": {"ωB97M-V": 44.1, "PBE0-D3(BJ)": 48.5, "r²SCAN-D4": 30.7, "LC-ωPBE-D3(BJ)": 47.6, "CCSD(T)": 58.9, "ωB97M-V in C-PCM": 43.4}, "energy_without_thermal_terms_by_ωB97M-V_kJ_per_mol": -23.5, "centre": "Si2", "centre's_charge": 1.93, "centre's_neighbours": [{"atoms": "Si2–O5", "group": "O(Si), which leaves", "length_ang": 1.867, "bond_order": 0.43, "charge": -0.94, "hydrogen_bonds_accepted": 1}, {"atoms": "Si2–O1", "group": "OH", "length_ang": 1.741, "bond_order": 0.59, "charge": -0.93, "hydrogen_bonds_accepted": 0, "angle_from_the_leaving_atom": 89}, {"atoms": "Si2–F3", "group": "F", "length_ang": 1.706, "bond_order": 0.49, "charge": -0.66, "hydrogen_bonds_accepted": 0, "angle_from_the_leaving_atom": 89}, {"atoms": "Si2–F4", "group": "F", "length_ang": 1.709, "bond_order": 0.49, "charge": -0.66, "hydrogen_bonds_accepted": 0, "angle_from_the_leaving_atom": 89}, {"atoms": "Si2–F7", "group": "F", "length_ang": 1.71, "bond_order": 0.51, "charge": -0.66, "hydrogen_bonds_accepted": 0, "angle_from_the_leaving_atom": 177}, {"atoms": "Si2–O8", "group": "OH", "length_ang": 1.817, "bond_order": 0.5, "charge": -0.84, "hydrogen_bonds_accepted": 1, "angle_from_the_leaving_atom": 88}], "other_changing_bonds": [{"atoms": "O5–H16", "length_ang": 1.286, "bond_order": 0.34}, {"atoms": "O8–H15", "length_ang": 1.37, "bond_order": 0.29}, {"atoms": "O9–H15", "length_ang": 1.097, "bond_order": 0.54}, {"atoms": "O9–H16", "length_ang": 1.142, "bond_order": 0.49}]}, {"point": "intermediate 3", "what": "an adduct", "molecules": "Si₂H₆O₃F₃⁻ + H₂O", "free_energy_at_25_C_kJ_per_mol": {"ωB97M-V": 23.4, "PBE0-D3(BJ)": 36.0, "r²SCAN-D4": 23.0, "LC-ωPBE-D3(BJ)": 33.2, "CCSD(T)": 33.6, "ωB97M-V in C-PCM": 20.6}, "energy_without_thermal_terms_by_ωB97M-V_kJ_per_mol": -52.2, "centre": "Si2", "centre's_charge": 1.94, "centre's_neighbours": [{"atoms": "Si2–O5", "group": "OH(Si), which leaves", "length_ang": 2.055, "bond_order": 0.29, "charge": -0.84, "hydrogen_bonds_accepted": 0}, {"atoms": "Si2–O1", "group": "OH", "length_ang": 1.732, "bond_order": 0.6, "charge": -0.93, "hydrogen_bonds_accepted": 0, "angle_from_the_leaving_atom": 83}, {"atoms": "Si2–F3", "group": "F", "length_ang": 1.699, "bond_order": 0.5, "charge": -0.65, "hydrogen_bonds_accepted": 0, "angle_from_the_leaving_atom": 86}, {"atoms": "Si2–F4", "group": "F", "length_ang": 1.7, "bond_order": 0.5, "charge": -0.65, "hydrogen_bonds_accepted": 0, "angle_from_the_leaving_atom": 86}, {"atoms": "Si2–F7", "group": "F", "length_ang": 1.688, "bond_order": 0.53, "charge": -0.65, "hydrogen_bonds_accepted": 0, "angle_from_the_leaving_atom": 179}, {"atoms": "Si2–O8", "group": "OH", "length_ang": 1.746, "bond_order": 0.59, "charge": -0.9, "hydrogen_bonds_accepted": 1, "angle_from_the_leaving_atom": 86}]}, {"point": "saddle 5", "what": "Between the two ends of its descents, Si2–O5 breaks.", "unstable_mode_per_cm": "57i", "that_mode_mostly_changes": ["Si2–O5"], "free_energy_at_25_C_kJ_per_mol": {"ωB97M-V": 23.9, "PBE0-D3(BJ)": 38.6, "r²SCAN-D4": 25.0, "LC-ωPBE-D3(BJ)": 36.2, "CCSD(T)": 33.5, "ωB97M-V in C-PCM": 26.3}, "energy_without_thermal_terms_by_ωB97M-V_kJ_per_mol": -47.7, "centre": "Si2", "centre's_charge": 1.95, "centre's_neighbours": [{"atoms": "Si2–O5", "group": "OH(Si), which leaves", "length_ang": 2.332, "bond_order": 0.17, "charge": -0.87, "hydrogen_bonds_accepted": 0}, {"atoms": "Si2–O1", "group": "OH", "length_ang": 1.709, "bond_order": 0.63, "charge": -0.94, "hydrogen_bonds_accepted": 0, "angle_from_the_leaving_atom": 84}, {"atoms": "Si2–F3", "group": "F", "length_ang": 1.721, "bond_order": 0.49, "charge": -0.62, "hydrogen_bonds_accepted": 1, "angle_from_the_leaving_atom": 81}, {"atoms": "Si2–F4", "group": "F", "length_ang": 1.668, "bond_order": 0.54, "charge": -0.63, "hydrogen_bonds_accepted": 0, "angle_from_the_leaving_atom": 173}, {"atoms": "Si2–F7", "group": "F", "length_ang": 1.698, "bond_order": 0.52, "charge": -0.64, "hydrogen_bonds_accepted": 0, "angle_from_the_leaving_atom": 81}, {"atoms": "Si2–O8", "group": "OH", "length_ang": 1.707, "bond_order": 0.64, "charge": -0.95, "hydrogen_bonds_accepted": 0, "angle_from_the_leaving_atom": 86}]}, "the products' complex"], "barrier_at_25_C_kJ_per_mol": {"ωB97M-V": 74.5, "PBE0-D3(BJ)": 71.6, "r²SCAN-D4": 62.2, "LC-ωPBE-D3(BJ)": 69.7, "CCSD(T)": 87.7, "ωB97M-V in C-PCM": 76.3}}, "net_reaction": {"about": "That bond's reaction with the neutral reagent, between separate molecules in the continuum with no explicit water, each at 1 mol/L but for water, which is pure. Against eight measured equilibria, ωB97M-V's net reactions are 28 kJ/mol (109%) too favourable for the four in which HF replaces a borate's OH, and 6 (47%) off on average for the rest. Against the NBS tables (Wagman et al., J. Phys. Chem. Ref. Data 11, Suppl. 2, 1982), ωB97M-V in SMD hydrates a lone HF 14 kJ/mol (43%) too weakly, and a water 4 kJ/mol (16%) too strongly, which by itself makes the side with HF too high.", "smiles": "F + O[Si](F)(F)O[SiH3] >> O[SiH3] + O[Si](F)(F)F", "free_energy_at_25_C_kJ_per_mol": {"ωB97M-V": -18.7, "PBE0-D3(BJ)": -17.5, "r²SCAN-D4": -22.7, "LC-ωPBE-D3(BJ)": -14.8, "CCSD(T)": -18.5, "ωB97M-V in C-PCM": -15.3}, "energy_without_thermal_terms_by_ωB97M-V_kJ_per_mol": -12.4}, "other_saddles_or_held_points": {"about": "These are the structures' own B3LYP-D4 energies, with no thermal terms, above the reactants' complex. None is on the paths above.", "list": [{"between": ["the products' complex", "intermediate 1"], "is_a_saddle": true, "energy_kJ_per_mol": 64.4, "changing_bonds_ang": ["Si–O 2.99"]}]}, "starts_in_the_search": 10682, "series": ["Si–OSiH₃, with OH or F on the centre, in which what changes is the number of F groups on the centre", "Si(OH)F₂–OSiH₃ with each etchant"], "structures_ang": {"the separate cluster": ["O -1.799 0.250 1.042", "Si -0.204 0.268 1.256", "F 0.288 1.692 1.790", "F 0.234 -0.749 2.408", "O 0.548 -0.094 -0.092", "Si 0.784 -0.392 -1.704", "H -2.414 0.453 1.764", "H -0.520 -0.711 -2.328", "H 1.712 -1.537 -1.819", "H 1.371 0.819 -2.318"], "the reactants' complex": ["O 1.037 1.879 0.216", "Si 0.126 1.866 -1.086", "F 0.918 2.624 -2.254", "F -1.202 2.748 -0.906", "O -0.334 0.430 -1.626", "Si -0.241 -1.220 -1.680", "F 0.479 0.441 2.093", "O -2.109 0.289 1.590", "O 1.559 -1.950 1.915", "H 0.818 1.268 1.037", "H -1.284 -1.781 -0.792", "H -0.473 -1.642 -3.079", "H 1.101 -1.653 -1.226", "H -2.231 -0.506 1.050", "H -1.141 0.306 1.798", "H 1.819 -2.056 0.988", "H 1.156 -1.044 1.961"], "saddle 1": ["O 1.558 2.090 -0.084", "Si 0.249 1.870 -1.015", "F 0.472 2.975 -2.168", "F -1.121 2.375 -0.354", "O 0.052 0.500 -1.828", "Si -0.096 -1.142 -1.618", "F 0.092 0.235 0.885", "O -2.362 0.106 1.743", "O 1.361 -1.712 2.068", "H 1.512 1.465 0.668", "H -1.329 -1.484 -0.881", "H -0.193 -1.691 -2.993", "H 1.104 -1.708 -0.966", "H -2.439 -0.758 2.172", "H -1.422 0.142 1.415", "H 1.679 -2.286 1.356", "H 0.882 -0.978 1.599"], "intermediate 1": ["O 0.724 1.668 0.760", "Si -0.802 0.975 0.756", "F -0.526 0.312 2.321", "F -2.098 1.775 1.373", "O -1.054 -0.547 0.117", "Si -1.116 -2.052 0.804", "F -1.094 1.689 -0.746", "O 2.179 1.284 -1.569", "O 0.371 -0.706 -2.418", "H 1.245 1.465 1.551", "H -1.433 -2.994 -0.296", "H 0.187 -2.431 1.400", "H -2.180 -2.131 1.833", "H 3.046 0.933 -1.318", "H 1.720 1.461 -0.715", "H 1.061 -0.041 -2.203", "H -0.229 -0.659 -1.649"], "saddle 2": ["O 0.548 0.487 -0.566", "Si -0.216 -0.837 0.231", "F 0.750 -1.910 -0.652", "F -0.744 0.260 1.392", "O -1.642 -1.013 -0.638", "Si -2.337 -0.177 -1.858", "F -0.463 -2.065 1.344", "O 1.869 -0.714 1.637", "O 2.111 2.020 1.014", "H 1.104 0.202 -1.304", "H -3.624 -0.837 -2.189", "H -1.484 -0.169 -3.075", "H -2.612 1.233 -1.473", "H 2.078 0.245 1.658", "H 1.619 -0.936 2.547", "H 1.478 1.594 0.380", "H 1.567 2.616 1.551"], "intermediate 2": ["O 1.066 0.241 -0.740", "Si -0.029 -0.782 0.143", "F 0.906 -2.144 -0.231", "F -0.769 0.623 0.744", "O -1.177 -1.071 -1.085", "Si -2.445 -0.220 -1.647", "F -0.831 -1.685 1.334", "O 1.334 -0.522 1.750", "O 2.402 1.851 0.923", "H 1.694 -0.273 -1.266", "H -3.011 -0.947 -2.814", "H -2.058 1.144 -2.100", "H -3.525 -0.074 -0.633", "H 1.764 0.368 1.705", "H 0.879 -0.563 2.607", "H 1.920 1.416 0.169", "H 1.881 2.639 1.140"], "saddle 3": ["O -2.080 1.457 1.363", "Si -0.748 0.687 0.563", "F -0.467 -0.383 1.862", "F -0.987 1.683 -0.798", "O 0.714 -0.095 -0.312", "Si 2.245 0.520 -0.398", "F 0.405 1.796 1.194", "O -1.788 -0.600 -0.187", "O -0.190 -2.141 -1.151", "H -2.276 1.032 2.208", "H 2.933 0.535 0.915", "H 2.272 1.879 -0.988", "H 2.998 -0.394 -1.298", "H -2.385 -0.222 -0.849", "H -1.068 -1.617 -0.764", "H 0.430 -1.241 -0.795", "H -0.007 -2.895 -0.565"], "the products' complex": ["O 1.475 -1.676 -0.019", "Si 0.721 -1.053 1.337", "F 2.155 -1.220 2.261", "F -0.705 -0.883 0.446", "O -0.654 2.321 0.129", "Si -1.867 1.791 -0.853", "F -0.033 -2.101 2.353", "O 0.654 0.585 1.690", "O 0.592 -1.336 -2.614", "H 2.409 -1.901 0.103", "H -1.378 0.883 -1.923", "H -2.428 3.007 -1.492", "H -2.945 1.102 -0.099", "H 1.389 0.922 2.222", "H 0.889 -1.451 -1.682", "H -0.178 1.666 0.705", "H -0.097 -0.656 -2.563"], "saddle 4": ["O 0.102 -1.722 -1.411", "Si 0.314 -1.190 0.233", "F 1.940 -0.800 -0.100", "F -1.320 -1.499 0.625", "O -0.185 0.529 -0.298", "Si -0.484 0.979 -1.859", "F 0.775 -2.740 0.791", "O 0.516 -0.538 1.917", "O -0.444 1.681 1.779", "H -0.752 -2.154 -1.538", "H 0.691 0.806 -2.745", "H -0.791 2.434 -1.791", "H -1.666 0.304 -2.448", "H 1.449 -0.531 2.176", "H 0.026 0.732 2.065", "H -0.380 1.321 0.697", "H 0.210 2.388 1.907"], "intermediate 3": ["O 0.059 -1.694 -1.381", "Si 0.373 -1.309 0.279", "F 1.974 -0.935 -0.151", "F -1.272 -1.478 0.674", "O -0.102 0.595 -0.333", "Si -0.464 0.989 -1.923", "F 0.758 -2.882 0.753", "O 0.620 -0.607 1.859", "O -0.580 1.768 1.974", "H -0.822 -2.074 -1.498", "H 0.695 0.728 -2.798", "H -0.729 2.450 -1.895", "H -1.680 0.303 -2.407", "H 1.559 -0.449 2.024", "H -0.121 0.906 2.175", "H -0.314 1.228 0.412", "H 0.044 2.461 2.238"], "saddle 5": ["O 0.711 0.323 2.043", "Si -0.805 0.227 1.259", "F -2.074 0.002 0.119", "F -1.806 0.843 2.442", "O 0.450 -0.470 -0.580", "Si 2.111 -0.459 -0.562", "F -0.546 1.735 0.525", "O -0.877 -1.429 1.668", "O -1.307 0.182 -2.495", "H 1.086 1.212 2.005", "H 2.578 -1.481 0.398", "H 2.656 0.871 -0.200", "H 2.585 -0.805 -1.927", "H -1.869 0.263 -1.698", "H -1.627 -1.877 1.255", "H -0.037 -0.224 -1.410", "H -1.230 1.084 -2.842"]}, "run_times": ["search by a learned potential (OrbMol-v2) plus a model of solvation (17 atoms): 1,401 s on 16 vCPUs (AMD EPYC).", "convergence of saddles, with the descents to their ends, by B3LYP-D4 in C-PCM water, in PySCF, 6 runs (17 atoms): 195 to 356 s each on 8 vCPUs (AMD EPYC, Intel Xeon).", "relaxation of the lowest candidates by B3LYP-D4 in C-PCM water, in PySCF, 8 runs (17 atoms): 25 to 342 s each on 8 vCPUs (AMD EPYC).", "vibrations by B3LYP-D4 in C-PCM water, in PySCF, 10 runs (17 atoms): 171 to 289 s each on 16 vCPUs (AMD EPYC, Intel Xeon).", "def2-TZVPD single points in PySCF, in four functionals in SMD water, and in ωB97M-V also in C-PCM and a vacuum, 16 runs (2 to 17 atoms): 11 to 473 s each on 4 vCPUs (AMD EPYC, Intel Xeon).", "search by a learned potential (OrbMol-v2) plus a model of solvation, 5 runs (2 to 10 atoms): 11 to 398 s each on 4 vCPUs (AMD EPYC, Intel Xeon).", "relaxation of the lowest candidates by B3LYP-D4 in C-PCM water, in PySCF, 5 runs (2 to 10 atoms): 12 to 294 s each on 4 vCPUs (AMD EPYC, Intel Xeon).", "vibrations by B3LYP-D4 in C-PCM water, in PySCF, 5 runs (2 to 10 atoms): 7 to 150 s each on 4 vCPUs (AMD EPYC, Intel Xeon)."]}